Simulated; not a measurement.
{"formula": "BiCu3O2(SeO3)2Cl", "space_group": "Pmmn", "property": "phonon spectrum", "method": {"name": "harmonic phonons by finite displacements in r²SCAN+rVV10", "program": "Our DFT code for the forces and phonopy 4.13 for the interpolation, with our own scripts for the force constants and sums", "known_error": "In our tests of r²SCAN, 11 of 136 crystals with a measured structure had an imaginary mode, and in 7 crystals whose lowest mode was at 20i to 73i cm⁻¹, VASP's lay within 9 cm⁻¹ of it."}, "notes": ["The force constants are from frozen waves at 8 distinct wavevectors, on a superlattice that is at least 12 Å across.", "The LO–TO splitting is from Born charges and ε∞ found by perturbation theory in our DFT code with PBEsol+U, on the crystal as relaxed in PBEsol+U, with a U of 7 eV on Cu, so the longitudinal modes and the highest frequency are less sure than the rest.", "The zone's boundary is listed only where a wave doubles the cell.", "The dispersion's lines are in the reciprocal axes of the conventional cell, and run from Γ up to the wave that doubles the primitive cell. A point with * is interpolated, which is least sure for the lowest branches, and can make a real mode imaginary. At ζ = 0 the longitudinal modes have their shift for that direction.", "A negative frequency is an imaginary one.", "Wavevectors q are in the reciprocal axes of the conventional cell.", "The vibrations are calculated without spin–orbit coupling, which can shift them with such heavy atoms.", "The remaining notes are on the crystal's structure and ground state.", "Without a U, the gap in r²SCAN+rVV10 of a compound with moments on an open d shell can be several times too narrow.", "r²SCAN+rVV10 can choose the wrong magnetic order, or give one to a crystal that really has none."], "caution": "Some of these results are doubtful; see the notes after them.", "values": {"has_imaginary_modes": true, "most_imaginary_frequency_cm-1": -25, "most_imaginary_at": "q = (0, 0, 1/2)", "highest_frequency_cm-1": 835, "optical_frequencies_at_gamma_cm-1": [15, 17, 31, 35, 38, 56, 59, 71, 74, 75, 76, 83, 89, 94, 94, 102, 109, 110, 116, 123, 131, 132, 134, 134, 140, 146, 151, 158, 163, 164, 175, 175, 186, 189, 195, 196, 203, 222, 230, 250, 274, 282, 294, 294, 296, 297, 309, 314, 316, 320, 329, 365, 381, 397, 399, 405, 419, 428, 435, 436, 455, 457, 481, 487, 499, 512, 513, 533, 534, 536, 540, 542, 557, 570, 594, 670, 683, 694, 696, 708, 708, 751, 776, 799, 802, 828, 835], "frequencies_at_zone_boundary_cm-1": {"q = (0, 0, 1/2)": [-25, 13, 29, 29, 36, 40, 40, 57, 62, 62, 65, 70, 75, 82, 90, 96, 99, 102, 106, 110, 118, 118, 121, 130, 132, 132, 137, 139, 145, 153, 156, 157, 166, 170, 174, 189, 195, 197, 199, 206, 221, 232, 260, 266, 268, 272, 281, 288, 293, 316, 317, 328, 334, 340, 379, 379, 383, 400, 406, 414, 416, 418, 430, 457, 479, 482, 487, 499, 513, 530, 534, 538, 542, 542, 557, 562, 569, 595, 673, 680, 697, 702, 703, 705, 754, 785, 799, 802, 830, 831], "q = (0, 1/2, 1/2)": [-23, -23, 36, 36, 50, 50, 50, 50, 63, 63, 75, 75, 76, 76, 101, 101, 108, 108, 109, 109, 109, 109, 116, 116, 138, 138, 141, 141, 146, 146, 147, 147, 166, 166, 185, 185, 195, 195, 202, 202, 223, 223, 265, 265, 268, 268, 294, 294, 307, 307, 313, 313, 338, 338, 384, 384, 390, 390, 404, 404, 424, 424, 435, 435, 489, 489, 491, 491, 509, 509, 544, 544, 551, 551, 553, 553, 579, 579, 676, 676, 701, 701, 729, 729, 747, 747, 812, 812, 824, 824], "q = (0, 1/2, 0)": [14, 14, 32, 32, 40, 40, 40, 40, 66, 66, 75, 75, 78, 78, 87, 87, 96, 96, 108, 108, 114, 114, 126, 126, 135, 135, 136, 136, 150, 150, 151, 151, 170, 170, 186, 186, 192, 192, 200, 200, 223, 223, 264, 264, 291, 291, 297, 297, 311, 311, 314, 314, 318, 318, 380, 380, 387, 387, 423, 423, 428, 428, 438, 438, 488, 488, 489, 489, 502, 502, 538, 538, 550, 550, 550, 550, 580, 580, 675, 675, 703, 703, 729, 729, 757, 757, 812, 812, 828, 828], "q = (1/2, 1/2, 1/2)": [14, 14, 32, 32, 66, 66, 67, 67, 72, 72, 74, 74, 86, 86, 96, 96, 96, 96, 106, 106, 108, 108, 121, 121, 131, 131, 137, 137, 149, 149, 151, 151, 162, 162, 172, 172, 186, 186, 217, 217, 236, 236, 249, 249, 265, 265, 296, 296, 304, 304, 317, 317, 325, 325, 379, 379, 404, 404, 409, 409, 425, 425, 439, 439, 496, 496, 498, 498, 516, 516, 528, 528, 545, 545, 549, 549, 573, 573, 676, 676, 705, 705, 728, 728, 761, 761, 808, 808, 825, 825], "q = (1/2, 1/2, 0)": [33, 33, 35, 35, 49, 49, 57, 57, 78, 78, 80, 80, 92, 92, 95, 95, 97, 97, 107, 107, 108, 108, 119, 119, 130, 130, 133, 133, 143, 143, 148, 148, 158, 158, 179, 179, 189, 189, 222, 222, 233, 233, 254, 254, 264, 264, 298, 298, 299, 299, 319, 319, 326, 326, 376, 376, 403, 403, 414, 414, 433, 433, 444, 444, 486, 486, 495, 495, 513, 513, 525, 525, 548, 548, 548, 548, 574, 574, 678, 678, 704, 704, 732, 732, 765, 765, 808, 808, 826, 826], "q = (1/2, 0, 1/2)": [40, 40, 44, 44, 52, 52, 62, 62, 68, 68, 73, 73, 83, 83, 85, 85, 96, 96, 104, 104, 117, 117, 123, 123, 132, 132, 138, 138, 145, 145, 157, 157, 163, 163, 180, 180, 184, 184, 203, 203, 238, 238, 258, 258, 259, 259, 291, 291, 315, 315, 319, 319, 322, 322, 381, 381, 401, 401, 403, 403, 425, 425, 442, 442, 494, 494, 499, 499, 521, 521, 521, 521, 541, 541, 556, 556, 574, 574, 675, 675, 713, 713, 722, 722, 759, 759, 804, 804, 829, 829], "q = (1/2, 0, 0)": [44, 44, 52, 52, 54, 54, 63, 63, 64, 64, 72, 72, 89, 89, 90, 90, 97, 97, 102, 102, 109, 109, 120, 120, 127, 127, 131, 131, 141, 141, 151, 151, 166, 166, 187, 187, 187, 187, 210, 210, 242, 242, 253, 253, 262, 262, 291, 291, 311, 311, 319, 319, 327, 327, 378, 378, 399, 399, 414, 414, 433, 433, 446, 446, 484, 484, 492, 492, 519, 519, 524, 524, 538, 538, 556, 556, 575, 575, 676, 676, 713, 713, 725, 725, 766, 766, 804, 804, 830, 830]}, "dispersion_cm-1": {"(ζ, 0, 0)": {"ζ = 0": [0, 0, 0, 17, 31, 35, 38, 49, 56, 59, 71, 74, 75, 76, 83, 94, 94, 102, 104, 109, 110, 116, 123, 131, 132, 134, 135, 140, 146, 151, 160, 163, 164, 175, 175, 186, 195, 195, 203, 222, 222, 230, 250, 274, 282, 294, 294, 296, 297, 309, 314, 316, 324, 329, 365, 381, 397, 399, 405, 421, 428, 435, 436, 455, 457, 481, 487, 499, 512, 513, 533, 534, 536, 540, 542, 570, 581, 594, 683, 694, 696, 707, 708, 747, 751, 776, 799, 802, 828, 835], "ζ = 1/4*": [26, 27, 29, 38, 52, 53, 54, 60, 66, 66, 67, 75, 76, 79, 83, 93, 93, 95, 106, 106, 107, 109, 125, 126, 132, 133, 134, 136, 145, 148, 151, 159, 164, 167, 186, 186, 193, 196, 197, 216, 232, 236, 246, 265, 275, 277, 284, 301, 309, 313, 313, 317, 326, 326, 368, 389, 390, 400, 408, 424, 427, 435, 438, 454, 463, 487, 490, 501, 510, 514, 529, 531, 537, 541, 543, 567, 576, 587, 682, 687, 698, 711, 712, 744, 755, 773, 802, 803, 829, 833], "ζ = 1/2": [44, 44, 52, 52, 54, 54, 63, 63, 64, 64, 72, 72, 89, 89, 90, 90, 97, 97, 102, 102, 109, 109, 120, 120, 127, 127, 131, 131, 141, 141, 151, 151, 166, 166, 187, 187, 187, 187, 210, 210, 242, 242, 253, 253, 262, 262, 291, 291, 311, 311, 319, 319, 327, 327, 378, 378, 399, 399, 414, 414, 433, 433, 446, 446, 484, 484, 492, 492, 519, 519, 524, 524, 538, 538, 556, 556, 575, 575, 676, 676, 713, 713, 725, 725, 766, 766, 804, 804, 830, 830]}, "(0, ζ, 0)": {"ζ = 0": [0, 0, 0, 15, 17, 35, 38, 56, 57, 59, 74, 75, 76, 79, 83, 89, 94, 94, 102, 109, 116, 123, 123, 131, 134, 134, 137, 140, 146, 151, 158, 163, 164, 175, 175, 189, 195, 195, 196, 203, 222, 230, 257, 274, 282, 294, 295, 296, 297, 310, 314, 316, 320, 329, 365, 381, 397, 399, 405, 419, 428, 435, 436, 455, 468, 481, 487, 499, 512, 523, 533, 534, 540, 542, 547, 557, 570, 594, 670, 683, 694, 707, 708, 745, 751, 776, 799, 810, 828, 835], "ζ = 1/4*": [6, 20, 22, 24, 27, 38, 41, 53, 56, 65, 68, 73, 74, 84, 88, 92, 97, 97, 97, 105, 118, 120, 124, 130, 135, 135, 135, 138, 146, 150, 156, 158, 167, 173, 179, 189, 194, 194, 199, 200, 223, 226, 262, 266, 285, 296, 297, 298, 303, 304, 315, 317, 320, 323, 370, 383, 392, 393, 412, 422, 430, 433, 433, 448, 476, 483, 489, 496, 505, 513, 537, 537, 543, 545, 552, 555, 571, 590, 671, 680, 697, 707, 714, 744, 748, 769, 804, 812, 827, 833], "ζ = 1/2": [14, 14, 32, 32, 40, 40, 40, 40, 66, 66, 75, 75, 78, 78, 87, 87, 96, 96, 108, 108, 114, 114, 126, 126, 135, 135, 136, 136, 150, 150, 151, 151, 170, 170, 186, 186, 192, 192, 200, 200, 223, 223, 264, 264, 291, 291, 297, 297, 311, 311, 314, 314, 318, 318, 380, 380, 387, 387, 423, 423, 428, 428, 438, 438, 488, 488, 489, 489, 502, 502, 538, 538, 550, 550, 550, 550, 580, 580, 675, 675, 703, 703, 729, 729, 757, 757, 812, 812, 828, 828]}, "(0, 0, ζ)": {"ζ = 0": [0, 0, 0, 15, 17, 31, 35, 38, 56, 59, 71, 74, 75, 76, 83, 89, 94, 102, 109, 110, 114, 116, 123, 131, 132, 134, 134, 141, 146, 151, 158, 163, 164, 175, 175, 186, 189, 195, 196, 207, 222, 230, 250, 282, 282, 294, 294, 296, 297, 309, 314, 316, 320, 331, 365, 381, 397, 399, 405, 419, 428, 435, 440, 455, 457, 481, 487, 499, 513, 533, 534, 534, 536, 542, 557, 561, 570, 594, 670, 683, 694, 696, 707, 708, 751, 795, 799, 802, 828, 835], "ζ = 1/4*": [-14, 14, 23, 25, 31, 36, 41, 43, 47, 58, 70, 73, 76, 81, 91, 93, 95, 102, 109, 110, 113, 115, 120, 131, 133, 133, 138, 139, 144, 155, 156, 160, 164, 173, 175, 188, 193, 195, 199, 203, 221, 231, 254, 278, 279, 280, 282, 291, 293, 313, 316, 327, 329, 332, 368, 382, 394, 398, 402, 417, 425, 426, 432, 457, 470, 482, 486, 499, 513, 530, 534, 538, 540, 542, 557, 561, 570, 595, 671, 682, 695, 698, 706, 707, 752, 790, 799, 802, 829, 834], "ζ = 1/2": [-25, 13, 29, 29, 36, 40, 40, 57, 62, 62, 65, 70, 75, 82, 90, 96, 99, 102, 106, 110, 118, 118, 121, 130, 132, 132, 137, 139, 145, 153, 156, 157, 166, 170, 174, 189, 195, 197, 199, 206, 221, 232, 260, 266, 268, 272, 281, 288, 293, 316, 317, 328, 334, 340, 379, 379, 383, 400, 406, 414, 416, 418, 430, 457, 479, 482, 487, 499, 513, 530, 534, 538, 542, 542, 557, 562, 569, 595, 673, 680, 697, 702, 703, 705, 754, 785, 799, 802, 830, 831]}}, "density_of_states": {"bin_width_cm-1": 50, "percent_of_modes": [6, 13, 14, 9, 4, 6, 6, 4, 7, 4, 7, 4, 0, 3, 4, 2, 4], "percent_imaginary": 0.3}, "mean_frequency_cm-1": null, "zero_point_energy_meV_per_atom": null, "vibrational_entropy_J_per_K_mol_atoms": null, "isochoric_heat_capacity_J_per_K_mol_atoms": null}, "structure": {"origin_choice": 2, "cell": {"a": 6.296, "b": 9.625, "c": 7.19}, "sites": [["Bi", "2a", 0.25, 0.25, 0.2478], ["Cu", "2a", 0.25, 0.25, 0.7928], ["Cu", "4c", 0, 0, 0], ["Se", "4e", 0.25, 0.5565, 0.6053], ["Cl", "2b", 0.25, 0.75, 0.1437], ["O", "4e", 0.25, 0.1134, 0.9901], ["O", "4e", 0.25, 0.1184, 0.5863], ["O", "8g", 0.0391, 0.5823, 0.7521]], "relaxed_in": "r²SCAN+rVV10", "starting_structure": "a measured one from the Crystallography Open Database"}, "ground_state": {"method": "r²SCAN+rVV10", "program": "our DFT code", "energy_above_hull_meV_per_atom": 0, "magnetic_order": "ferromagnetic", "kind_of_order_is_decided_in_this_method": false}, "notes_on_the_results": {"notes": ["There are imaginary modes at 2 of the 8 wavevectors that were calculated. The lowest calculated mode is 25i cm⁻¹ at q = (0, 0, 1/2). It has 40% of its kinetic energy on Cl, 33% on Cu and 24% on O, and moves the atoms mostly along a. Cl moves furthest. So the crystal would distort at 0 K, unless zero-point motion prevents it. Heat can make such a structure stable, which harmonic phonons can't show.", "The optical frequencies at Γ are without the shift of the longitudinal modes, which takes none above the highest.", "The sums over the modes don't count as values, since they need every mode to be real. With every imaginary mode, which is 0.3% of all, taken as a real one of the same size, the sums over the zone give a mean frequency of 322 cm⁻¹, a zero-point energy of 59.9 meV per atom, and at 298 K an entropy of 25.6 and a heat capacity of 19.7 J/(K·mol of atoms). The lowest gap in the spectrum runs from 340 to 365 cm⁻¹.", "The forces are those of its calculated ferromagnetic order at 0 K.", "The remaining notes are on the crystal's structure and ground state.", "The magnetic order is undecided, since the lowest states are too close to rank with confidence.", "The gap depends on the order: in r²SCAN+rVV10 and on the same k-points, another state, with opposed spins and no net moment, has a gap that is 0.07 eV wider."]}, "run_times": {"this_property": ["Our DFT code, r²SCAN+rVV10 single point, 122 runs (spin-polarised): from 33 s (30 atoms, 64 k-points) to 4.2 min (60 atoms, 32 k-points) on 16 vCPUs (AMD EPYC), summing to 4.9 h.", "Our DFT code, PBEsol+U single point, 2 runs (30 atoms, 24 k-points, spin-polarised): 37 to 55 s each on 4 vCPUs.", "Our DFT code, PBEsol+U search for the lowest filling of the orbitals (30 atoms, 8 k-points, spin-polarised, light settings): 2.1 min on 4 vCPUs (AMD EPYC).", "Our DFT code, PBEsol+U relaxation, 2 runs (30 atoms, spin-polarised): 17 s (90 k-points, 2 steps) and 27 s (24 k-points, 8 steps) on 16 vCPUs.", "Our DFT code, PBEsol+U single point with band energies, 3 runs (30 atoms, 90 k-points, spin-polarised): from 18 s (bands at 8 k-points) to 28 s (bands at 58 k-points) on 16 vCPUs, summing to 72 s.", "Our DFT code, PBEsol+U DFPT permittivity and Born charges with their ground state (30 atoms, 36 k-points, further k-points of its own for the field's response, spin-polarised): 1.9 min on 16 vCPUs (AMD EPYC).", "phonopy, phonon spectrum and thermal properties from given force constants (30 atoms): 7 s on 4 vCPUs (AMD EPYC).", "phonopy, phonon density of states from given force constants (30 atoms): 3 s on 4 vCPUs (AMD EPYC).", "phonopy, phonon dispersion from given force constants (30 atoms): 2 s on 4 vCPUs (AMD EPYC).", "Together these used 79 vCPU-hours."]}}